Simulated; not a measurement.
{"formula": "ZnNiScO4", "space_group": "C2/c", "property": "a calculation that gave no result", "of": {"calculation": "magnetocrystalline anisotropy", "settings": {"functional": "r2SCAN", "self-consistent": false}}, "method": {"name": "magnetocrystalline anisotropy, for the crystal as relaxed in r²SCAN+U (U = 2.4 eV on Ni)", "program": "dft"}, "notes": ["The remaining notes are on the crystal's structure and ground state.", "In our tests on oxides, the gap in r²SCAN with a U missed measured ones by 0.5 eV on average, and was about as often too wide as too narrow.", "r²SCAN+U can choose the wrong magnetic order, or give one to a crystal that really has none.", "With a U, an order of the d orbitals can distort a crystal far more than it really does."], "caution": "The crystal's structure or ground state is in some doubt; see the notes after the results.", "structure": {"cell": {"a": 8.385, "b": 8.226, "c": 6.03, "beta": 133.01}, "sites": [["Zn", "4e", 0, 0.3657, 0.25], ["Ni", "4a", 0, 0, 0], ["Sc", "4c", 0.25, 0.25, 0], ["O", "8f", 0.0088, 0.2316, 0.5258], ["O", "8f", 0.2268, 0.0018, 0.4919]], "relaxed_in": "r²SCAN+U (U = 2.4 eV on Ni)", "starting_structure": "a calculated one from the Alexandria database"}, "ground_state": {"method": "r²SCAN+U", "program": "dft", "energy_above_hull_meV_per_atom": 55, "magnetic_order": "antiferromagnetic", "kind_of_order_is_decided_in_this_method": false}, "notes_on_the_results": {"notes": ["The anisotropy is not settled, since second variation couldn't be solved, and self-consistent runs alone aren't made for an order of so low a symmetry. The finest k-mesh has 75 points, with a smearing of 0.05 eV.", "The remaining notes are on the crystal's structure and ground state.", "The crystal's relaxation began in space group Imma with 14 atoms in the primitive cell, and didn't keep that symmetry.", "The magnetic order is undecided, since the lowest states are too close to rank with confidence.", "The gap depends on the order: in r²SCAN+U and on the same k-points, another state, with a net moment of 1.0 μB per formula unit, has a gap that is 0.20 eV narrower."]}, "run_times": {"this_calculation": ["r²SCAN single point with force-theorem magnetic anisotropy, stopped by an error (28 atoms, 75 k-points, spin-polarised): 3.0 min on 16 vCPUs (AMD EPYC).", "r²SCAN single point (28 atoms, 75 k-points, spin-polarised): 1.7 min on 16 vCPUs (AMD EPYC).", "pymatgen, Ewald sums of magnetic dipoles: 1 s on 4 vCPUs (AMD EPYC).", "Together these used 76 vCPU-minutes."]}}